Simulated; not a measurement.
{"formula": "Cr3RhAs4", "space_group": "P2/m", "property": "orbital make-up of the electronic states", "method": {"name": "r²SCAN, with Löwdin's projections of the states", "program": "our DFT code", "known_error": "In our tests on 61 crystals, our DFT code and VASP agreed within 0.05 eV on a centre and 1 point on a share nine times in ten, but another choice of orbitals often changes a share by 10 to 60% of itself, and typically moves a centre by 0.1 eV, or by 0.3 for an early metal's d and 0.7 for a metal's p."}, "notes": ["Our DFT code projects the states on free atoms' orbitals, made orthogonal by Löwdin's method, and our own script averages over energy, so counts and shares are approximate.", "A shell's centre is the mean energy of the middle 80% of its filled states, over all its element's atoms, and its marks are the means around their 10% and 90% points. Its count includes its share of the bonds, so a formally empty shell has one too.", "Energies are from the Fermi level, and states are counted down to −12 eV, or −17 for Cr 3d, As 4s and As 4p. A shell may have gaps between its marks, so its centre is a mean and needn't be a level. Weight in a distant band can pull a mark far out, and the centre too.", "Densities of states are of both spins, and are converged to about 5%, except beside narrow peaks and in dips. Those at the Fermi level are averaged over about 0.1 eV, so beside a steep edge they take in its tail.", "The rest of the states lies in shells that aren't named, such as most elements' outer s, or in no orbital, as between the atoms. Most metals' empty p shells aren't projected on, so their neighbours' counts and shares take in part of that weight.", "The remaining notes are on the crystal's structure and ground state.", "r²SCAN puts the magnetic metals Cr, Fe and Co too low in energy beside many of their compounds, so one that has been made can seem unstable, most of all where that element is among its competing phases.", "r²SCAN can give a metal moments that are too large, or that the real one lacks, and can choose the wrong order.", "r²SCAN's large moments on Cr made several metals' volumes over 5% too large in our tests."], "values": {"filled_shells": {"Cr 3d": {"electrons_per_atom": 4.9, "centre_eV": -2.41, "lower_mark_eV": -5.1, "upper_mark_eV": -0.9}, "Rh 4d": {"electrons_per_atom": 8.3, "centre_eV": -3.11, "lower_mark_eV": -5.3, "upper_mark_eV": -1.1}, "As 4s": {"electrons_per_atom": 1.6, "centre_eV": -11.54, "lower_mark_eV": -12.6, "upper_mark_eV": -8.6}, "As 4p": {"electrons_per_atom": 3.7, "centre_eV": -3.69, "lower_mark_eV": -5.8, "upper_mark_eV": -1.2}}, "states_at_the_fermi_level_per_eV_per_atom": 0.4, "mean_states_per_eV_per_atom_in_ranges_from_the_fermi_level": {"−1.5 to 0 eV": 0.62, "−0.3 to 0 eV": 0.42, "0 to 0.3 eV": 0.35, "0 to 1.5 eV": 0.56}, "shares_at_the_fermi_level_percent": {"Cr 3d": 43, "As 4p": 32, "Rh 4d": 17, "As 4s": 4, "the rest": 4}, "states_at_the_fermi_level_per_eV_per_atom_of_its_element": {"Cr 3d": 0.45, "Rh 4d": 0.53, "As 4s": 0.035, "As 4p": 0.25}}, "structure": {"cell": {"a": 5.495, "b": 3.75, "c": 6.453, "beta": 90.07}, "sites": [["Cr", "1a", 0, 0, 0], ["Cr", "1d", 0.5, 0, 0], ["Cr", "1f", 0, 0.5, 0.5], ["Rh", "1h", 0.5, 0.5, 0.5], ["As", "2m", 0.2588, 0, 0.6647], ["As", "2n", 0.2534, 0.5, 0.1657]], "relaxed_in": "r²SCAN", "starting_structure": "a calculated one from the Open Quantum Materials Database"}, "ground_state": {"method": "r²SCAN", "program": "our DFT code", "energy_above_hull_meV_per_atom": 44, "magnetic_order": "ferrimagnetic"}, "notes_on_the_results": {"notes": ["Within 1.5 eV of the Fermi level the density of states, per eV and atom and averaged over about 0.1 eV, is highest (1.51) at −1.45 eV. Within 1.5 eV of the Fermi level it is lowest (0.33) at +0.30 eV.", "The remaining notes are on the crystal's structure and ground state.", "The crystal's relaxation began in space group Pm with 8 atoms in the primitive cell, and ended within 0.03 Å of the higher symmetry of space group P2/m."]}, "run_times": {"this_property": ["Our DFT code, r²SCAN single point with density of states (8 atoms, 420 k-points, 2,160-point k-mesh for the density of states, spin-polarised): 79 s on 16 vCPUs (AMD EPYC)."]}}